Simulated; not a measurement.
{"material": "amorphous Zr₀.₈Mg₀.₂O₁.₈ on monolayer MoS₂", "family": "amorphous insulators on monolayer channels", "design": {"channel": "MoS2", "host": "Zr", "guest": "Mg", "share": 0.2, "nitrogen": 0}, "what": "one periodic stack of partly crystallised Zr₀.₈Mg₀.₂O₁.₈ and monolayer MoS₂, with two interfaces", "formula": "Mg8Mo12Zr32H8O76S24", "method": "A stack is periodic, with one perfect trigonal prismatic sheet of 12 formula units between the two faces of a film of the insulator. The film was melted and quenched alone by the learned potential PET-MAD, with every mass set to 25 u, and four hydrogens on each face, which extra anions balance (two H₂O in an oxide). Restraints kept it within 21 Å, the anions apart, and each hydrogen on an anion near its face. That potential, with D3's dispersion, laid the sheet on the film and set the stack's height. Then r²SCAN+rVV10 relaxed its atoms for up to about eight steps at Γ, and r²SCAN at one other k-point lined up the sheet and the film's middle by the potentials at their atoms. The insulator's edges are medians over 6 cells of the glass alone, which PET-MAD quenched and r²SCAN relaxed. They are from PBE0 with 1/ε∞ of exact exchange, in one snapshot of PET-MAD's zero-point and 300 K vibrations. The sheet is cut from the 2H crystal, as r²SCAN+rVV10 relaxes that. Its edges are the free sheet's in HSE06, each moved as spin–orbit coupling moves r²SCAN's. The code is our DFT code, but for the crystal, the spin–orbit shifts and the glass's ε∞, which are VASP's.", "check_against_measurements": {"summary": "This method failed its check, against 20 barriers for holes by photoemission on MoS₂ and WS₂ of one or more layers. A change of insulator was 1.31 eV off (root mean square), where 0.5 was allowed and predicting no change gives 1.28. The values were 1.0 eV off, and the worst, one each of TiO₂ and ZnO, 2.5 eV. Three changes of channel on silica were 0.95 eV off, against 0.57. Six conduction edges by internal photoemission were from 0.4 eV too low to 1.4 eV too high. These figures are from before hydrogen was tethered to the anions in the melt. The channel's gap, which the barrier for electrons subtracts, is unchecked, as are the density, the permittivity and the bonds.", "properties": {}}, "caveats": ["The barriers rest on the dipoles of the film's faces, which the potential and the assumed amount of hydrogen set, and the standard errors leave that out. The potential feels no long-range field, and nothing keeps a film unpolarised. So a stack's barriers are for the film's middle, between faces whose own can differ by 2 eV. An insulator that is grown on a sheet may meet it quite differently, and its screening of the sheet's gap isn't included.", "A stack has a gap if r²SCAN gives it over 0.3 eV at its one k-point. The others are averaged in, and the mean is unsound if they are the majority.", "By our own rule, a cell is partly crystallised if its cations' strongest Bragg peak is over half a perfect crystal's. Glassy ones have 0.15 to 0.4 of it, and some lie between.", "The hybrid's gaps of these glasses can miss those of real films by about 2 eV either way. Silica's is 9.9 eV against a measured 8.9 (Afanas'ev and Stesmans, 2000).", "The quick quench leaves defects in some films, such as molecules of water, or silicon with under four anions."], "against_photoemission": "This very pair wasn't compared. In the check's ZrO₂ on monolayer MoS₂, the barrier for holes is 1.51 eV below one group's measured value. In the check's ZrO₂ on multilayer MoS₂, the barrier for holes is 0.23 eV above one group's measured value. Those two groups' measurements conflict by about 1.7 eV, once the calculated change with thickness is allowed for. This design may miss by another amount.", "this_stack": {"electron_barrier_ev": 2.233, "hole_barrier_ev": 1.554, "r2scan_gap_at_one_k_point_ev": 2.11}, "mean_of_all_stacks": {"electron_barrier_ev": 2.257, "hole_barrier_ev": 1.531, "percent_with_a_gap": 100.0}, "partly_crystallised": true, "strongest_bragg_peak_of_the_cations": 0.613, "closest_pair_across_without_hydrogen": {"atoms": "S–O", "angstrom": 3.01}, "hydrogens_on_no_anion": 0, "oxygens_with_two_or_more_hydrogens": 0, "quench_ps": 14.4, "structure_from_learned_potential": {"lattice_angstrom": [[11.0, 0.0, 0.0], [-5.5, 9.526, 0.0], [0.0, 0.0, 24.987]], "sites_fractional": [["Mo", 0.1672, 0.6657, 0.0687], ["S", 0.8346, 0.3335, 0.0074], ["S", 0.8346, 0.3343, 0.1322], ["Mo", 0.3343, 0.0001, 0.0692], ["S", 0.0005, 0.6652, 0.0069], ["S", 0.0017, 0.666, 0.1314], ["Mo", 0.1674, 0.167, 0.0695], ["S", 0.8348, 0.8329, 0.0069], ["S", 0.8345, 0.8311, 0.1304], ["Mo", 0.3336, 0.5001, 0.0692], ["S", 0.0015, 0.1674, 0.0073], ["S", 0.001, 0.1671, 0.1318], ["Mo", 0.5015, 0.834, 0.0688], ["S", 0.167, 0.4992, 0.0068], ["S", 0.1673, 0.5008, 0.131], ["Mo", 0.5011, 0.3331, 0.0696], ["S", 0.1671, 0.9998, 0.0074], ["S", 0.1672, 0.0002, 0.1315], ["Mo", 0.667, 0.665, 0.0688], ["S", 0.3344, 0.3333, 0.0074], ["S", 0.3343, 0.3341, 0.1318], ["Mo", 0.8353, 0.0004, 0.0692], ["S", 0.5008, 0.6664, 0.0067], ["S", 0.5013, 0.6678, 0.131], ["Mo", 0.6686, 0.1676, 0.0696], ["S", 0.3343, 0.8337, 0.0068], ["S", 0.3335, 0.8331, 0.1307], ["Mo", 0.8343, 0.4992, 0.0695], ["S", 0.5018, 0.167, 0.0074], ["S", 0.5009, 0.1663, 0.1316], ["Mo", 0.0017, 0.8319, 0.069], ["S", 0.6678, 0.4986, 0.0071], ["S", 0.6676, 0.5, 0.1316], ["Mo", 0.0008, 0.3337, 0.0696], ["S", 0.669, 0.0015, 0.007], ["S", 0.6694, 0.001, 0.131], ["Zr", 0.6549, 0.2095, 0.6403], ["O", 0.2262, 0.3855, 0.5736], ["O", 0.4438, 0.4084, 0.321], ["Zr", 0.3903, 0.7044, 0.4098], ["Zr", 0.1563, 0.534, 0.5286], ["Zr", 0.6488, 0.8458, 0.633], ["Mg", 0.9268, 0.1209, 0.2937], ["O", 0.5157, 0.9132, 0.4324], ["Zr", 0.3329, 0.5248, 0.6475], ["Zr", 0.2755, 0.7935, 0.6416], ["O", 0.4532, 0.1296, 0.8049], ["Zr", 0.9175, 0.4445, 0.711], ["O", 0.0251, 0.8224, 0.3742], ["O", 0.6326, 0.0126, 0.6663], ["O", 0.079, 0.6843, 0.5194], ["O", 0.933, 0.2952, 0.2637], ["Zr", 0.9776, 0.9103, 0.6371], ["O", 0.6749, 0.5135, 0.3801], ["Zr", 0.0946, 0.7854, 0.7493], ["O", 0.5138, 0.6153, 0.5986], ["O", 0.4747, 0.7295, 0.3348], ["O", 0.304, 0.847, 0.7266], ["O", 0.0124, 0.879, 0.7124], ["O", 0.6827, 0.5387, 0.5537], ["Zr", 0.6398, 0.5198, 0.6309], ["O", 0.7544, 0.0492, 0.4821], ["O", 0.1811, 0.5976, 0.4415], ["Zr", 0.0977, 0.0631, 0.3869], ["O", 0.1559, 0.3426, 0.6724], ["Zr", 0.8744, 0.9559, 0.4984], ["O", 0.8606, 0.6097, 0.2634], ["O", 0.1523, 0.9139, 0.8108], ["Zr", 0.7396, 0.3734, 0.4116], ["O", 0.7345, 0.373, 0.4931], ["O", 0.2254, 0.2914, 0.8282], ["O", 0.4445, 0.4177, 0.6676], ["Zr", 0.3787, 0.5405, 0.2939], ["O", 0.9717, 0.4864, 0.3574], ["O", 0.2883, 0.0647, 0.3664], ["O", 0.2858, 0.152, 0.8969], ["O", 0.0262, 0.2038, 0.3659], ["O", 0.3693, 0.8948, 0.57], ["O", 0.6707, 0.144, 0.568], ["O", 0.7579, 0.7361, 0.4832], ["O", 0.0003, 0.1396, 0.5404], ["Zr", 0.073, 0.3847, 0.3998], ["Mg", 0.2098, 0.8948, 0.3242], ["Zr", 0.1877, 0.9281, 0.5387], ["O", 0.8656, 0.0173, 0.6405], ["O", 0.5638, 0.9101, 0.7722], ["Zr", 0.555, 0.6299, 0.515], ["Zr", 0.2059, 0.2428, 0.5059], ["Mg", 0.6555, 0.5283, 0.2953], ["O", 0.2866, 0.4924, 0.3728], ["O", 0.7414, 0.0101, 0.3279], ["O", 0.1316, 0.8528, 0.2537], ["O", 0.5029, 0.1001, 0.4912], ["Zr", 0.1079, 0.7299, 0.4292], ["Zr", 0.4435, 0.4143, 0.4011], ["O", 0.2509, 0.2497, 0.4243], ["O", 0.0747, 0.6344, 0.6876], ["Mg", 0.8212, 0.2482, 0.5106], ["O", 0.6336, 0.169, 0.3824], ["Zr", 0.1623, 0.337, 0.755], ["O", 0.224, 0.6095, 0.6057], ["O", 0.0437, 0.0174, 0.3073], ["O", 0.9766, 0.1301, 0.7484], ["O", 0.142, 0.3771, 0.4756], ["O", 0.2657, 0.1992, 0.7391], ["O", 0.5045, 0.8825, 0.2418], ["O", 0.9175, 0.5904, 0.772], ["O", 0.4437, 0.7468, 0.6655], ["O", 0.8297, 0.9231, 0.239], ["O", 0.8745, 0.9414, 0.4154], ["Zr", 0.6413, 0.8473, 0.2807], ["O", 0.9649, 0.8519, 0.5558], ["Zr", 0.5346, 0.2911, 0.5212], ["O", 0.8846, 0.2812, 0.6567], ["O", 0.5262, 0.6199, 0.4285], ["O", 0.757, 0.7386, 0.65], ["Mg", 0.4129, 0.7398, 0.7449], ["Zr", 0.3309, 0.2038, 0.6645], ["O", 0.2798, 0.8065, 0.3738], ["Zr", 0.8082, 0.7248, 0.4011], ["Zr", 0.9262, 0.8298, 0.2706], ["O", 0.7124, 0.2242, 0.7315], ["O", 0.7644, 0.7509, 0.3242], ["Zr", 0.5218, 0.0519, 0.7489], ["Mg", 0.8702, 0.6361, 0.5191], ["O", 0.8925, 0.6147, 0.4403], ["Zr", 0.5416, 0.9459, 0.5166], ["O", 0.2507, 0.9097, 0.4641], ["O", 0.5133, 0.2824, 0.4298], ["O", 0.4142, 0.7031, 0.5026], ["O", 0.4373, 0.4112, 0.5008], ["Mg", 0.7454, 0.0699, 0.4013], ["Zr", 0.0214, 0.2442, 0.6102], ["Mg", 0.8136, 0.1143, 0.7104], ["O", 0.6941, 0.3524, 0.2998], ["O", 0.754, 0.4388, 0.6635], ["O", 0.4483, 0.1101, 0.6782], ["Zr", 0.4349, 0.0546, 0.413], ["O", 0.8778, 0.2991, 0.433], ["O", 0.0868, 0.0251, 0.4755], ["O", 0.2041, 0.4837, 0.253], ["O", 0.6654, 0.8603, 0.5534], ["O", 0.32, 0.538, 0.7344], ["O", 0.018, 0.3907, 0.7632], ["O", 0.9797, 0.3775, 0.5573], ["O", 0.3092, 0.1427, 0.5406], ["Zr", 0.9026, 0.4476, 0.2829], ["O", 0.5335, 0.2947, 0.6036], ["Zr", 0.2759, 0.12, 0.8183], ["O", 0.5594, 0.6271, 0.2546], ["O", 0.1596, 0.8828, 0.6221], ["O", 0.1386, 0.116, 0.6299], ["H", 0.142, 0.7928, 0.2284], ["H", 0.484, 0.9025, 0.2068], ["H", 0.6409, 0.254, 0.3094], ["H", 0.1117, 0.3995, 0.2478], ["H", 0.2178, 0.3066, 0.8656], ["H", 0.8662, 0.5643, 0.805], ["H", 0.9942, 0.0534, 0.7426], ["H", 0.3204, 0.11, 0.9217]]}, "structure_after_r2scan": {"lattice_angstrom": [[11.0, 0.0, 0.0], [-5.5, 9.526, 0.0], [0.0, 0.0, 24.987]], "sites_fractional": [["Mo", 0.1763, 0.643, 0.0645], ["S", 0.8436, 0.3104, 0.0024], ["S", 0.8431, 0.3104, 0.1275], ["Mo", 0.3432, 0.9774, 0.0646], ["S", 0.0097, 0.643, 0.0021], ["S", 0.0102, 0.6434, 0.1274], ["Mo", 0.1769, 0.1443, 0.065], ["S", 0.8438, 0.8101, 0.0018], ["S", 0.8439, 0.8093, 0.1267], ["Mo", 0.3438, 0.478, 0.0652], ["S", 0.011, 0.1442, 0.0023], ["S", 0.0097, 0.1435, 0.1277], ["Mo", 0.511, 0.8109, 0.0644], ["S", 0.1768, 0.4765, 0.0023], ["S", 0.1764, 0.4771, 0.1274], ["Mo", 0.5099, 0.3106, 0.065], ["S", 0.1763, 0.9775, 0.0023], ["S", 0.1766, 0.9771, 0.1272], ["Mo", 0.6769, 0.6437, 0.0645], ["S", 0.3434, 0.3119, 0.003], ["S", 0.3436, 0.3111, 0.1278], ["Mo", 0.8441, 0.9768, 0.0646], ["S", 0.51, 0.6437, 0.0021], ["S", 0.5113, 0.6453, 0.1271], ["Mo", 0.677, 0.1436, 0.0647], ["S", 0.3433, 0.8105, 0.0021], ["S", 0.3429, 0.8098, 0.1264], ["Mo", 0.843, 0.4767, 0.0648], ["S", 0.5101, 0.1441, 0.0024], ["S", 0.5101, 0.1432, 0.1274], ["Mo", 0.0102, 0.8101, 0.0645], ["S", 0.6763, 0.4764, 0.0023], ["S", 0.6765, 0.4773, 0.1275], ["Mo", 0.01, 0.3103, 0.065], ["S", 0.6777, 0.9775, 0.002], ["S", 0.6783, 0.9772, 0.1269], ["Zr", 0.6537, 0.2163, 0.6426], ["O", 0.2245, 0.387, 0.5756], ["O", 0.434, 0.4265, 0.3195], ["Zr", 0.3852, 0.7128, 0.4144], ["Zr", 0.1595, 0.5497, 0.5297], ["Zr", 0.6474, 0.8473, 0.6354], ["Mg", 0.9339, 0.1497, 0.2942], ["O", 0.4918, 0.9038, 0.4482], ["Zr", 0.3319, 0.5264, 0.6502], ["Zr", 0.2681, 0.7895, 0.647], ["O", 0.4518, 0.1264, 0.8061], ["Zr", 0.9153, 0.4442, 0.7141], ["O", 0.024, 0.8315, 0.3625], ["O", 0.6289, 0.0173, 0.6651], ["O", 0.0808, 0.6901, 0.525], ["O", 0.9432, 0.3231, 0.2659], ["Zr", 0.9819, 0.9174, 0.6362], ["O", 0.6616, 0.506, 0.3786], ["Zr", 0.0895, 0.7874, 0.7527], ["O", 0.5141, 0.6173, 0.6011], ["O", 0.4759, 0.7455, 0.3382], ["O", 0.301, 0.8462, 0.7303], ["O", 0.0115, 0.8792, 0.7124], ["O", 0.6797, 0.536, 0.5533], ["Zr", 0.6389, 0.5207, 0.6311], ["O", 0.7588, 0.0694, 0.4819], ["O", 0.177, 0.6129, 0.4436], ["Zr", 0.0949, 0.0722, 0.3837], ["O", 0.1526, 0.3498, 0.6754], ["Zr", 0.872, 0.9687, 0.4979], ["O", 0.8416, 0.6067, 0.2685], ["O", 0.1473, 0.9176, 0.8133], ["Zr", 0.7039, 0.3487, 0.4059], ["O", 0.7125, 0.359, 0.4893], ["O", 0.2185, 0.2876, 0.8315], ["O", 0.4443, 0.4201, 0.6691], ["Zr", 0.3697, 0.5666, 0.2965], ["O", 0.0197, 0.5453, 0.3593], ["O", 0.2827, 0.0723, 0.3638], ["O", 0.3104, 0.1623, 0.8977], ["O", 0.0101, 0.2103, 0.37], ["O", 0.3692, 0.8887, 0.5725], ["O", 0.6732, 0.1632, 0.5668], ["O", 0.75, 0.7512, 0.4916], ["O", 0.9956, 0.141, 0.5452], ["Zr", 0.0733, 0.4009, 0.4015], ["Mg", 0.2207, 0.9043, 0.3211], ["Zr", 0.214, 0.932, 0.5405], ["O", 0.8591, 0.0139, 0.6446], ["O", 0.5676, 0.9128, 0.7721], ["Zr", 0.5462, 0.6287, 0.519], ["Zr", 0.1967, 0.2495, 0.5048], ["Mg", 0.6435, 0.5476, 0.2956], ["O", 0.2876, 0.5059, 0.3766], ["O", 0.7444, 0.0337, 0.3221], ["O", 0.117, 0.835, 0.2561], ["O", 0.4561, 0.0861, 0.4989], ["Zr", 0.0856, 0.727, 0.4209], ["Zr", 0.4369, 0.4198, 0.3995], ["O", 0.2452, 0.2627, 0.421], ["O", 0.0712, 0.6373, 0.6897], ["Mg", 0.8304, 0.2718, 0.5077], ["O", 0.6101, 0.1403, 0.3903], ["Zr", 0.161, 0.3381, 0.7575], ["O", 0.2222, 0.6102, 0.6096], ["O", 0.0368, 0.0403, 0.3047], ["O", 0.9749, 0.1314, 0.7504], ["O", 0.122, 0.3795, 0.477], ["O", 0.2674, 0.204, 0.7409], ["O", 0.5097, 0.8991, 0.2397], ["O", 0.9141, 0.5907, 0.7749], ["O", 0.4424, 0.7471, 0.6691], ["O", 0.8201, 0.9001, 0.238], ["O", 0.8505, 0.9362, 0.4137], ["Zr", 0.6446, 0.8612, 0.2799], ["O", 0.9805, 0.8706, 0.5545], ["Zr", 0.5246, 0.2952, 0.5213], ["O", 0.8814, 0.2841, 0.6586], ["O", 0.5424, 0.635, 0.4272], ["O", 0.761, 0.7386, 0.647], ["Mg", 0.4125, 0.7397, 0.7484], ["Zr", 0.3303, 0.2059, 0.6653], ["O", 0.2916, 0.8287, 0.3761], ["Zr", 0.7644, 0.7195, 0.4068], ["Zr", 0.9243, 0.8322, 0.281], ["O", 0.7116, 0.226, 0.7331], ["O", 0.744, 0.7528, 0.3274], ["Zr", 0.5221, 0.0527, 0.7496], ["Mg", 0.8789, 0.6673, 0.5231], ["O", 0.8844, 0.6455, 0.4435], ["Zr", 0.5563, 0.9791, 0.5237], ["O", 0.2079, 0.9111, 0.4594], ["O", 0.492, 0.2724, 0.4289], ["O", 0.382, 0.6554, 0.5034], ["O", 0.4318, 0.415, 0.4988], ["Mg", 0.772, 0.09, 0.3982], ["Zr", 0.0231, 0.257, 0.6107], ["Mg", 0.8134, 0.1136, 0.7103], ["O", 0.7403, 0.3502, 0.3183], ["O", 0.7499, 0.4382, 0.6653], ["O", 0.4485, 0.1129, 0.6802], ["Zr", 0.4093, 0.0421, 0.4166], ["O", 0.8711, 0.3176, 0.4258], ["O", 0.0682, 0.0532, 0.4678], ["O", 0.186, 0.5462, 0.2624], ["O", 0.648, 0.8667, 0.5566], ["O", 0.3211, 0.5381, 0.7379], ["O", 0.0178, 0.394, 0.7661], ["O", 0.9802, 0.3855, 0.5597], ["O", 0.2881, 0.1464, 0.5423], ["Zr", 0.9426, 0.4932, 0.286], ["O", 0.5257, 0.2934, 0.6044], ["Zr", 0.2773, 0.123, 0.8192], ["O", 0.5391, 0.6385, 0.2533], ["O", 0.1682, 0.8927, 0.6247], ["O", 0.1361, 0.1225, 0.6355], ["H", 0.1453, 0.8313, 0.2202], ["H", 0.4505, 0.8649, 0.2085], ["H", 0.7058, 0.2531, 0.3089], ["H", 0.1222, 0.4507, 0.2491], ["H", 0.2164, 0.307, 0.8689], ["H", 0.8658, 0.5644, 0.8086], ["H", 0.9931, 0.0552, 0.744], ["H", 0.3756, 0.1414, 0.9154]]}, "definitions": "The barrier for holes is the channel's valence edge less the insulator's, and that for electrons is the insulator's conduction edge less the channel's. By our own rule, the glass's valence edge passes over one filled level for every 20 anions, which in oxides usually puts it 0.2 to 0.7 eV under the highest, and with nitrogen can put it further. Its conduction edge passes over up to as many empty levels that are spread over fewer than ten atoms.", "run_times": ["r²SCAN and HSE06 on the channel in our DFT code, 2 runs (3 to 12 atoms): 8 to 30 s each on 16 vCPUs (AMD EPYC, Intel Xeon).", "melt, quench and vibrations of the glass with PET-MAD, 6 runs (98 atoms): 1,348 to 2,539 s each on 4 vCPUs (AMD EPYC).", "r²SCAN relaxation of the glass in our DFT code, 6 runs (98 atoms): 128 to 372 s each on 16 vCPUs (AMD EPYC, Intel Xeon).", "levels of the glass in our DFT code, once with HSE06 and twice with dielectric-dependent PBE0, 6 runs (98 atoms): 221 to 658 s each on 16 vCPUs (AMD EPYC, Intel Xeon).", "melt and quench of the film with PET-MAD, 16 runs (124 atoms): 1,217 to 3,455 s each on 4 vCPUs (AMD EPYC, Intel Xeon).", "relaxation of the sheet on the film with PET-MAD and D3, 16 runs (160 atoms): 345 to 771 s each on 4 vCPUs (AMD EPYC, Intel Xeon).", "r²SCAN+rVV10 relaxation of the stack in our DFT code, 16 runs (160 atoms): 58 to 186 s each on 16 vCPUs (AMD EPYC, Intel Xeon)."]}